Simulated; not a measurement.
{"material": "A free film of monoclinic (P2₁/c) ZrO2 with (-111) faces, 6 layers of cations thick, at its crystal's own lattice, bare, doped with 1 × (1 Al for Zr and 1 F for O) in the cell", "series": ["A free film of monoclinic (P2₁/c) ZrO2 with (-111) faces, 6 layers of cations thick, at its crystal's own lattice, bare, doped with 1 × (a dopant's neutral group) in the cell. What changes is the dopant.", "A free film of a compound in the phase monoclinic (P2₁/c) with (-111) faces, 6 layers of cations thick, at its crystal's own lattice, bare, doped with 1 × (1 Al for the host's cation and 1 F for O) in the cell. What changes is the compound.", "A free film of ZrO2, 6 layers of cations thick, with 4 in each, at its crystal's own lattice, doped with 1 × (1 Al for Zr and 1 F for O) in the cell. What changes is the phase and its face."], "method": "Plane-wave PAW DFT in VASP 6.6.1, with static nuclei and a 600 eV cutoff, on a neutral periodic film of Zr23AlO47F with 14 Å of vacuum and a dipole correction. It was cut from the crystal's r²SCAN+rVV10 structure (indexed on a cell of 5.130, 5.234 and 5.291 Å at 90.0°, 99.1° and 90.0°), with a face of 6.760 × 7.328 Å at 63.6°. Energies are on a 1×2 k-mesh that is shifted off Γ. Levels are on a 2×2 one with Γ, which can miss a band's edge, and so are HSE06's energies, as differences from r²SCAN+rVV10's. One-shot HSE06 is HSE06's energy and levels on r²SCAN+rVV10's orbitals, without self-consistency. There is no vibrational energy, substrate or electrode. The cell has 24 cation sites, 4 in each layer, so the dopants aren't dilute. At each depth the learned potential PET-MAD, with an electrostatic term of ours, searched their sites and surroundings, from the undoped film's r²SCAN+rVV10 structure. The dopants stay in the named layers of cations, or for an anion beside them, and anything that only balances their charge may lie about a layer further. The middle is only 2 layers under a face's, so it isn't the bulk. It is both central layers, which dopants may share, so the sign of the vacuum's step there can depend on which the search took. r²SCAN+rVV10 relaxed the lowest few, with every atom free and steps from PET-MAD, and the other functionals' values are single points on the lowest that keeps the phase, or failing that the lowest. For the solution energy the undoped film takes up 1 cation of corundum and 1 HF and gives off 1 cation of monoclinic ZrO2 and 0.5 H2O, with molecules as free ones at 0 K. By our own mark, a doped film keeps its phase if the bonds of the half of its cations that lie furthest from the dopants are, as vectors, within 0.16 Å of the undoped film's on average.", "known_errors": ["r²SCAN+rVV10's segregation energies, against 4 estimated from annealed surfaces (Y in ZrO2 and Al2O3, Ca in MgO and Mg in Al2O3): 143% off on average (our mark is 50%), and 3 are too large in size; 4 of 4 have the right sign. This missed our marks. Their trends across dopants, and the solution energies, are unchecked.", "The crystals' ionisation energies in HSE06, one-shot or self-consistent, against 9 from photoemission on oxides and GaN: 7% off on average (our mark is 10%), and 3 are too large in size; the changes between them are 71% off (mark 50%), and 24 of 27 go the right way. This missed our marks.", "A search with twice the effort, from another seed, found a lower form, by over 0.05 eV a cell, in 3 of 35 of the dopants' depths that keep their phase. The largest gain was 1.05 eV a cell, or 70% of their mean solution energy.", "In PBEsol, Quantum ESPRESSO's energies for each area differ from VASP's by 1.1% on average, in 82 of our bare films.", "On average over the 319 of our bare ZrO2 films that had both, one-shot HSE06 differs from self-consistent HSE06 by 0.2% in the energy for each area, +0.05 eV (+0.6%) in the ionisation energy and +0.12 eV (+2.4%) in the gap.", "A dopant's own empty level may be further off. One-shot gaps are wider than self-consistent ones by 10% in TiO2, 32% in CeO2, and within 5% of them in our other compounds that had both.", "A doped film often has several nearly tied forms, and which is lowest can change the vacuum's step by 1 eV, or as much as its whole size."], "thickness_at_the_crystal's_density_nm": 1.9, "segregation_energy_eV_per_Al": {"about": "The film's energy with the dopants there, over that with them in its middle.", "in the top layer": {"r²SCAN+rVV10": -1.017, "r²SCAN": -1.016, "PBEsol": -0.956, "LDA": -0.928, "one-shot HSE06": -1.07, "methods_agree_on_the_sign": "yes"}, "in the second layer": {"r²SCAN+rVV10": -0.236, "r²SCAN": -0.245, "PBEsol": -0.226, "LDA": -0.19, "one-shot HSE06": -0.267, "methods_agree_on_the_sign": "yes"}}, "about_the_edges": "Against the vacuum beside each face. The film's own edges are its last filled and first empty levels, wherever in the film they lie.", "the_undoped_film's_own_edges_eV": {"r²SCAN+rVV10": {"top": {"ionisation_energy": 6.85, "electron_affinity": 2.96}, "bottom": {"ionisation_energy": 6.85, "electron_affinity": 2.95}, "gap": 3.89}, "one-shot HSE06": {"top": {"ionisation_energy": 7.6, "electron_affinity": 2.52}, "bottom": {"ionisation_energy": 7.59, "electron_affinity": 2.52}, "gap": 5.08}}, "about_the_sites": "Coordinations are Hoppe's effective ones, with their weighted bond lengths, and charges are Bader's.", "with_the_dopants": {"in the top layer": {"search": "PET-MAD relaxed 606 starts, of which 0 left the phase, and r²SCAN+rVV10 relaxed 3. Of PET-MAD's starts, 1 came from the forms that like dopants or hosts take. The others ended +0.17 and +0.24 eV from this one.", "r²SCAN+rVV10_change_in_the_bonds_far_from_them_A": 0.02, "that_change_in_each_layer_from_the_top_A": [0.37, 0.18, 0.07, 0.04, 0.02, 0.01], "solution_energy_eV_per_Al": {"r²SCAN+rVV10": -0.551, "r²SCAN": -0.569, "PBEsol": -0.447, "LDA": -0.495, "one-shot HSE06": -0.527, "methods_agree_on_the_sign": "yes"}, "change_from_the_undoped_film_in_the_top's_vacuum_over_the_bottom's_eV": {"r²SCAN+rVV10": 0.01, "r²SCAN": 0.01, "PBEsol": 0.01, "LDA": 0.01}, "the_film's_own_edges_eV": {"r²SCAN+rVV10": {"top": {"ionisation_energy": 6.86, "electron_affinity": 2.93}, "bottom": {"ionisation_energy": 6.84, "electron_affinity": 2.92}, "gap": 3.92}, "one-shot HSE06": {"top": {"ionisation_energy": 7.61, "electron_affinity": 2.49}, "bottom": {"ionisation_energy": 7.59, "electron_affinity": 2.48}, "gap": 5.11}}, "r²SCAN+rVV10_sites": [{"what": "Al", "depth_under_the_top_layer_A": 0.44, "coordination": 5.0, "bond_A": 1.875, "bader_charge_e": 2.5}, {"what": "F", "depth_under_the_top_layer_A": -1.08, "distances_to_those_before_A": [3.1], "as": "1 F on 2 cations at 2.24 Å, -0.80 e"}]}, "in the second layer": {"search": "PET-MAD relaxed 586 starts, of which 0 left the phase, and r²SCAN+rVV10 relaxed 3. Of PET-MAD's starts, 2 came from the forms that like dopants or hosts take. The others ended +0.14 and +0.17 eV from this one.", "r²SCAN+rVV10_change_in_the_bonds_far_from_them_A": 0.02, "that_change_in_each_layer_from_the_top_A": [0.14, 0.23, 0.06, 0.03, 0.01, 0.01], "solution_energy_eV_per_Al": {"r²SCAN+rVV10": 0.23, "r²SCAN": 0.202, "PBEsol": 0.282, "LDA": 0.243, "one-shot HSE06": 0.276, "methods_agree_on_the_sign": "yes"}, "change_from_the_undoped_film_in_the_top's_vacuum_over_the_bottom's_eV": {"r²SCAN+rVV10": 0.05, "r²SCAN": 0.05, "PBEsol": 0.04, "LDA": 0.04}, "the_film's_own_edges_eV": {"r²SCAN+rVV10": {"top": {"ionisation_energy": 6.89, "electron_affinity": 2.98}, "bottom": {"ionisation_energy": 6.84, "electron_affinity": 2.93}, "gap": 3.91}, "one-shot HSE06": {"top": {"ionisation_energy": 7.64, "electron_affinity": 2.54}, "bottom": {"ionisation_energy": 7.59, "electron_affinity": 2.49}, "gap": 5.1}}, "r²SCAN+rVV10_sites": [{"what": "Al", "depth_under_the_top_layer_A": 2.77, "coordination": 5.1, "bond_A": 1.911, "bader_charge_e": 2.52}, {"what": "F", "depth_under_the_top_layer_A": 2.99, "distances_to_those_before_A": [2.32], "as": "1 F on 3 cations at 2.27 Å, -0.83 e"}]}, "in the middle": {"search": "PET-MAD relaxed 574 starts, of which 0 left the phase, and r²SCAN+rVV10 relaxed 3. Of PET-MAD's starts, 2 came from the forms that like dopants or hosts take. The others ended +0.02 and +0.03 eV from this one.", "r²SCAN+rVV10_change_in_the_bonds_far_from_them_A": 0.04, "that_change_in_each_layer_from_the_top_A": [0.02, 0.07, 0.24, 0.12, 0.06, 0.05], "solution_energy_eV_per_Al": {"r²SCAN+rVV10": 0.466, "r²SCAN": 0.447, "PBEsol": 0.508, "LDA": 0.433, "one-shot HSE06": 0.544, "methods_agree_on_the_sign": "yes"}, "change_from_the_undoped_film_in_the_top's_vacuum_over_the_bottom's_eV": {"r²SCAN+rVV10": 0.04, "r²SCAN": 0.04, "PBEsol": 0.03, "LDA": 0.03}, "the_film's_own_edges_eV": {"r²SCAN+rVV10": {"top": {"ionisation_energy": 6.87, "electron_affinity": 2.9}, "bottom": {"ionisation_energy": 6.83, "electron_affinity": 2.86}, "gap": 3.97}, "one-shot HSE06": {"top": {"ionisation_energy": 7.62, "electron_affinity": 2.46}, "bottom": {"ionisation_energy": 7.58, "electron_affinity": 2.42}, "gap": 5.16}}, "r²SCAN+rVV10_sites": [{"what": "Al", "depth_under_the_top_layer_A": 6.09, "coordination": 5.9, "bond_A": 1.942, "bader_charge_e": 2.53}, {"what": "F", "depth_under_the_top_layer_A": 6.36, "distances_to_those_before_A": [1.9], "as": "1 F on 3 cations at 2.15 Å, -0.85 e"}]}}, "r²SCAN+rVV10_structure_with_the_dopants_in_the_top_layer": {"cell_A": [[6.76, 0.0, 0.0], [3.255, 6.566, 0.0], [0.0, 0.0, 32.3]], "fractional_positions": {"O": "0.4767 0.8574 0.7829; 0.8626 0.9751 0.7669; 0.8584 0.4960 0.7505; 0.1044 0.1372 0.7416; 0.4593 0.2192 0.7255; 0.0988 0.6403 0.7215; 0.4535 0.7581 0.7082; 0.7724 0.2544 0.6853; 0.7145 0.8723 0.6737; 0.1401 0.3471 0.6726; 0.1183 0.8977 0.6494; 0.3880 0.5141 0.6476; 0.7939 0.5476 0.6266; 0.3599 0.0583 0.6217; 0.7270 0.1635 0.6102; 0.0772 0.6222 0.5882; 0.4477 0.7247 0.5762; 0.0097 0.2445 0.5713; 0.6877 0.8924 0.5525; 0.4127 0.2720 0.5466; 0.0944 0.9191 0.5286; 0.6559 0.4378 0.5233; 0.0187 0.5522 0.5117; 0.3865 0.9810 0.4896; 0.7489 0.0949 0.4781; 0.3100 0.6167 0.4730; 0.9902 0.2644 0.4565; 0.7148 0.6413 0.4467; 0.3964 0.2892 0.4308; 0.9572 0.8091 0.4248; 0.3171 0.9291 0.4130; 0.6894 0.3478 0.3916; 0.0548 0.4618 0.3803; 0.6119 0.9883 0.3743; 0.2962 0.6324 0.3595; 0.0178 0.0118 0.3478; 0.7042 0.6588 0.3327; 0.2595 0.1814 0.3260; 0.6195 0.2912 0.3140; 0.0049 0.7106 0.2943; 0.3592 0.8372 0.2835; 0.9136 0.3615 0.2776; 0.5894 0.0057 0.2525; 0.3215 0.3690 0.2457; 0.0228 0.0356 0.2338; 0.5574 0.5460 0.2306; 0.9360 0.6776 0.2171", "F": "0.4603 0.5003 0.7761", "Zr": "0.2288 0.8339 0.7537; 0.7411 0.2722 0.7464; 0.7085 0.8058 0.7416; 0.5061 0.2103 0.6597; 0.0350 0.6591 0.6520; 0.4749 0.7536 0.6456; 0.9943 0.2002 0.6362; 0.8091 0.5855 0.5605; 0.3360 0.0293 0.5518; 0.7685 0.1323 0.5473; 0.2923 0.5808 0.5397; 0.1111 0.9546 0.4619; 0.6356 0.4015 0.4543; 0.0705 0.5034 0.4494; 0.5948 0.9507 0.4407; 0.4130 0.3241 0.3645; 0.9389 0.7723 0.3561; 0.3783 0.8678 0.3501; 0.8959 0.3243 0.3430; 0.2364 0.1405 0.2616; 0.7262 0.6911 0.2612; 0.6772 0.2485 0.2529; 0.1904 0.6922 0.2445", "Al": "0.1492 0.3624 0.7292"}}, "run_times": ["a crystal's r²SCAN+rVV10 relaxation in VASP, with steps from PET-MAD (12 atoms): 274 s on 16 vCPUs (AMD EPYC).", "a search of the faces with the learned potential PET-MAD, 2 runs (72 atoms): 107 to 313 s each on 16 vCPUs (Intel Xeon).", "a film's r²SCAN+rVV10 relaxation in VASP, with steps from PET-MAD, 10 runs (72 atoms): 894 to 2,267 s each on 16 vCPUs (AMD EPYC, Intel Xeon).", "a search of the dopants' sites with the learned potential PET-MAD, 12 runs (72 atoms): 168 to 326 s each on 32 vCPUs (AMD EPYC, Intel Xeon).", "a search of the dopants' sites with the learned potential PET-MAD, 3 runs (72 atoms): 25 to 80 s each on 8 vCPUs (AMD EPYC, Intel Xeon).", "a film's single points in VASP, in r²SCAN+rVV10, r²SCAN, PBEsol and the LDA, with Bader's charges by critic2, 4 runs (72 atoms): 1,437 to 1,952 s each on 16 vCPUs (AMD EPYC, Intel Xeon).", "a film's one-shot HSE06 single point in VASP, after one in r²SCAN+rVV10, 4 runs (72 atoms): 1,086 to 2,255 s each on 32 vCPUs (AMD EPYC, Intel Xeon).", "a crystal's single points in VASP, in r²SCAN+rVV10, r²SCAN, PBEsol and the LDA, with Bader's charges by critic2, 2 runs (10 to 12 atoms): 253 to 283 s each on 8 vCPUs (AMD EPYC).", "a crystal's one-shot HSE06 single point in VASP, after one in r²SCAN+rVV10, 3 runs (10 to 12 atoms): 153 to 276 s each on 8 vCPUs (AMD EPYC).", "a crystal's r²SCAN+rVV10 relaxation in VASP, with steps from PET-MAD (10 atoms): 385 s on 8 vCPUs (AMD EPYC).", "a crystal's single points in VASP, in r²SCAN+rVV10, r²SCAN, PBEsol and the LDA, with Bader's charges by critic2 (12 atoms): 179 s on 16 vCPUs (AMD EPYC).", "a molecule's r²SCAN+rVV10 relaxation in VASP, and its single points in the other functionals, 2 runs (2 to 3 atoms): 457 to 496 s each on 16 vCPUs (AMD EPYC)."]}